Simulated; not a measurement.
{"formula": "Sr2Pt5Zn5", "space_group": "Pmmm", "property": "optical response and colour of a metal", "method": {"name": "r²SCAN", "program": "dft", "known_error": "In our tests on 21 metals, its reflectance near 633 nm missed the measured one by 4 percentage points in the median, but by 19 to 28 in copper, TiN and AuAl₂, and in an earlier test by 38 in VN."}, "notes": ["The spectrum is that of independent particles, without local fields or spin–orbit coupling. The free electrons' damping isn't calculated, but taken as 0.1 eV. The transitions between bands are smeared by 0.1 eV, and their lifetimes, which would smooth peaks and dips, are left out.", "A reflectance is a flat surface's at normal incidence, and the colour is that of its mirror reflection in daylight. They and ε are means over polarisations. The film is free-standing and has that mean ε, and the sunlight is AM1.5G. The sphere is far smaller than the wavelength, and a value for a range is a mean over photon energy.", "The lowest plasmon is taken as the first energy at which ε₁ rises through zero with an ε₂ under 2, or under 5 if that zero is sharp. The strongest peak of energy loss can lie far higher. Over 8 eV ε₁ often grazes zero, so the plasmon can be many eV wide, and another zero could have counted. Its energy hasn't been tested against measurement."], "values": {"unscreened_plasma_energy_of_free_electrons_eV": 4.53, "least_unscreened_plasma_energy_over_polarisations_eV": 3.28, "polarisation_of_plasmon_and_onset": "along a", "lowest_plasmon_eV": 11.69, "interband_onset_eV": null, "reflectance_percent": {"450 nm": 50, "550 nm": 59, "633 nm": 62, "650 nm": 62}, "permittivity_at_633_nm": {"ε1": -9.2, "ε2": 14}, "interband_ε2": {"0.5 eV": 79, "0.75 eV": 49, "1 eV": 36, "1.25 eV": 23, "1.5 eV": 18, "2 eV": 13, "3 eV": 7.3, "5 eV": 4.4}, "plasmonic_quality_−ε1/ε2_at_633_nm": 0.65, "colour_CIELAB": {"L*": 81, "a*": 0, "b*": 8, "C*": 8}, "sunlight_absorbed_by_an_opaque_piece_percent": 36, "daylight_through_a_10_nm_film_percent": 35, "width_of_hyperbolic_range_eV": 0.0, "absorption_of_a_small_sphere_in_water_um2_per_um3": {"400 to 700 nm": 24, "700 to 1350 nm": 5.4}, "mean_interband_ε2_from_800_to_2500_nm": 37}, "structure": {"cell": {"a": 4.16, "b": 5.455, "c": 9.687}, "sites": [["Sr", "1a", 0, 0, 0], ["Sr", "1g", 0, 0.5, 0.5], ["Pt", "1d", 0.5, 0, 0.5], ["Pt", "2q", 0, 0, 0.3168], ["Pt", "2r", 0, 0.5, 0.1673], ["Zn", "1f", 0.5, 0.5, 0], ["Zn", "4v", 0.5, 0.2493, 0.2528]], "relaxed_in": "r²SCAN", "starting_structure": "a calculated one from the Alexandria database"}, "ground_state": {"method": "r²SCAN", "program": "dft", "energy_above_hull_meV_per_atom": 67, "magnetic_order": "none"}, "notes_on_the_results": {"notes": ["The free electrons' plasma energy is 4.53 eV (6.1 along a, 3.3 along b and 3.7 along c). The plasmon is given for light polarised along a, where the crystal conducts best. That polarisation's ε₁ first rises through zero at 6.71 eV, but with an ε₂ of 2.5 that is too damped to count as a plasmon. With such a loss a zero counts only if its width is under a fifth of its energy, and this one's width is 3.24 eV. The lowest zero that is sharp, or has little loss, is the plasmon at 11.69 eV.", "For light polarised along a, the ε₂ of the transitions between bands is already over 1 at 0.3 eV, the lowest energy that is looked at, so no onset is given. A clear window, in which it stays under 1 just above the plasmon, is looked for only where the plasmon lies under 5 eV.", "At 633 nm, by axis, ε is −20 + 16i along a, −2.9 + 13i along b and −5.2 + 14i along c. Depending on the polarisation, it reflects 77% along a, 51% along b and 56% along c, a contrast of 26 points.", "The absorption of a small sphere of it in water has no strong, clear peak between 0.5 and 5 eV, but rises to 95 μm² per μm³ by 5 eV. The sphere's plasmon needs ε₁ near −3.5 and a small ε₂.", "From 2.73 eV to 4.55 eV, ε₁ is negative for one polarisation and positive for another, and that is the widest of several such stretches. But to count as hyperbolic it has to be larger in size than ε₂ in both, and no such range is 0.05 eV wide. Within that stretch it comes nearest at 3.40 eV, where ε is −3.7 + 7.4i along a, 2.4 + 7.7i along b and −0.21 + 7.0i along c."]}, "run_times": {"this_property": ["r²SCAN single point with independent-particle optics (12 atoms, 288 k-points, 144-point k-mesh for the optics, 187 bands, k·p interpolation between the k-points): 4.7 min on 4 vCPUs (Intel Xeon)."]}}